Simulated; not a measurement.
{"formula": "C14H14N2O4Zn", "space_group": "P-1", "property": "Bader charges", "method": {"name": "r²SCAN+rVV10, with Bader's analysis of the density", "program": "our DFT code", "known_error": "In our tests on over 100 crystals, our DFT code's and VASP's mean charges of an element differed by 0.01 e in the median, and by about 0.3 e at most, in perchlorates, where our DFT code's match a calculation with all the electrons."}, "notes": ["Sites are numbered by element in the order of the structure's list, and are given only where an element's atoms differ by 0.05 e or more.", "A Bader charge is not an oxidation state: in a salt it's usually smaller, and in an alloy it also counts how the atoms share the space.", "Our own script averages the atoms' charges, and gives any maximum of the density on a bond between two like atoms of a non-metal or metalloid to those atoms.", "The remaining notes are on the crystal's structure and ground state.", "The gap in r²SCAN+rVV10 is typically 20 to 30% too narrow, by our tests."], "structure": {"cell": {"a": 7.723, "b": 8.936, "c": 10.418, "alpha": 108.5, "beta": 98.66, "gamma": 99.49}, "sites": [["N", "2i", 0.1524, 0.1764, 0.3315], ["N", "2i", 0.1751, 0.7959, 0.9642], ["H", "2i", 0.0149, 0.3677, 0.0004], ["H", "2i", 0.0386, 0.5904, 0.2193], ["H", "2i", 0.0422, 0.9694, 0.6201], ["H", "2i", 0.0476, 0.7633, 0.3976], ["H", "2i", 0.3195, 0.3379, 0.8556], ["H", "2i", 0.3412, 0.3408, 0.2966], ["H", "2i", 0.3515, 0.5651, 0.5116], ["H", "2i", 0.367, 0.7372, 0.6921], ["H", "2i", 0.37, 0.9382, 0.9099], ["H", "2i", 0.3554, 0.1364, 0.6077], ["H", "2i", 0.3857, 0.4255, 0.0403], ["H", "2i", 0.4678, 0.8366, 0.4804], ["H", "2i", 0.4958, 0.2824, 0.9493], ["H", "2i", 0.4737, 0.6812, 0.3277], ["Zn", "2i", 0.1667, 0.9834, 0.1503], ["C", "2i", 0.0421, 0.2679, 0.5394], ["C", "2i", 0.0448, 0.1507, 0.4155], ["C", "2i", 0.0543, 0.5247, 0.8039], ["C", "2i", 0.066, 0.6491, 0.9267], ["C", "2i", 0.1551, 0.422, 0.5801], ["C", "2i", 0.1619, 0.5508, 0.7126], ["C", "2i", 0.2336, 0.1819, 0.9664], ["C", "2i", 0.2587, 0.3241, 0.3687], ["C", "2i", 0.2632, 0.4486, 0.4896], ["C", "2i", 0.2775, 0.7032, 0.7536], ["C", "2i", 0.2799, 0.8206, 0.8785], ["C", "2i", 0.3659, 0.3154, 0.9503], ["C", "2i", 0.3866, 0.883, 0.2942], ["C", "2i", 0.5022, 0.8126, 0.3789], ["O", "2i", 0.1006, 0.1049, 0.8683], ["O", "2i", 0.2172, 0.8286, 0.2658], ["O", "2i", 0.2677, 0.1582, 0.0798], ["O", "2i", 0.4555, 0.9923, 0.2533]], "relaxed_in": "r²SCAN+rVV10", "starting_structure": "a measured one from the Crystallography Open Database"}, "values": {"mean_charges_e": {"N": -1.33, "H": 0.08, "Zn": 1.38, "C": 0.38, "O": -1.28}, "charges_of_unlike_sites_e": {"H1": 0.08, "H2": 0.13, "H3": 0.11, "H4": 0.14, "H5": 0.03, "H6": 0.11, "H7": 0.06, "H8": 0.1, "H9": 0.11, "H10": 0.04, "H11": 0.03, "H12": 0.05, "H13": 0.05, "H14": 0.02, "C1": -0.04, "C2": 0.53, "C3": -0.04, "C4": 0.53, "C5": -0.01, "C6": -0.02, "C7": 1.73, "C8": 0.54, "C9": -0.03, "C10": -0.02, "C11": 0.56, "C12": -0.04, "C13": 1.7, "C14": -0.05}, "mean_basin_volumes_Å3": {"N": 13.0, "H": 6.3, "Zn": 9.5, "C": 9.6, "O": 16.0}}, "ground_state": {"method": "r²SCAN+rVV10", "program": "our DFT code", "energy_above_hull_meV_per_atom": 161, "magnetic_order": "none"}, "run_times": {"this_property": ["Our DFT code, r²SCAN+rVV10 single point with Bader charges (70 atoms, 72 k-points): 56 s on 16 vCPUs (AMD EPYC)."]}}